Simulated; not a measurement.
{"formula": "PbTi3O7", "space_group": "P2_1/m", "property": "point defect", "of": {"defect": "N on O's site", "site": ["O", "2e", 0.3556, 0.25, 0.4788]}, "method": {"name": "HSE06 supercell at one k-point, with the atoms held where r²SCAN left them after a search in PBEsol, and corrected for its size", "program": "VASP 6.6.1, with our DFT code for the band gap and the permittivities, and pydefect 0.10.1 for the correction", "known_error": "Only two deep acceptors' levels were checked, which were 0.06 and 0.13 eV deeper than measured; it binds localised holes less deeply than our study in r²SCAN, by up to 2 eV in the widest gaps."}, "notes": ["VASP then ran HSE06 on four of the defect's structures and on the perfect cell, with the atoms held. Those are the states that were stable in r²SCAN or might become so, and the hybrid hasn't tested any other charge. The valence-band top is the perfect cell's highest level, moved by r²SCAN's step from its k-point to the true top, and the gap of 3.3 eV is HSE06's by our DFT code. These values leave out spin–orbit coupling, which hardly changes the ground state's gap.", "Only the nearest neighbours are listed, so longer bonds may be left out.", "In such a compound of Pb and Ti, HSE06's gap may be too wide as well as too narrow, and the levels' depths err with it.", "The remaining notes are on the crystal's structure and ground state.", "The gap in r²SCAN is typically 20 to 30% too narrow, by our tests."], "caution": "Some of these results are doubtful; see the notes after them.", "structure": {"cell": {"a": 6.608, "b": 3.805, "c": 10.756, "beta": 98.2}, "sites": [["Pb", "2e", 0.0043, 0.25, 0.1503], ["Ti", "2e", 0.2537, 0.25, 0.6553], ["Ti", "2e", 0.5516, 0.25, 0.8986], ["Ti", "2e", 0.6942, 0.25, 0.5653], ["O", "2e", 0.2505, 0.25, 0.8237], ["O", "2e", 0.3556, 0.25, 0.4788], ["O", "2e", 0.4739, 0.25, 0.0732], ["O", "2e", 0.566, 0.25, 0.7143], ["O", "2e", 0.7444, 0.25, 0.383], ["O", "2e", 0.8324, 0.25, 0.9443], ["O", "2e", 0.9552, 0.25, 0.6291]], "relaxed_in": "r²SCAN", "starting_structure": "a calculated one from the Materials Project"}, "values": {"host_band_gap_eV": 3.31, "stable_charges": null, "transition_levels": [{"charges": "+2/-1", "above_valence_band_eV": null, "below_conduction_band_eV": null}]}, "ground_state": {"method": "r²SCAN", "program": "our DFT code", "energy_above_hull_meV_per_atom": 0, "magnetic_order": "none"}, "notes_on_the_results": {"notes": ["Charges from +3 to −1 were calculated, in a supercell of 88 atoms whose images lie 10.1 Å apart. There, at one mean-value k-point, away from Γ, VASP relaxed 15 defect structures with PBEsol, and then, with r²SCAN, the best at each charge that the defect held. A relaxation stops, often at its first step in the second functional, once it is predicted to gain under 4 meV more in the first or 8 meV in the second, and that gain is counted. One that runs out of steps may have up to 50 meV left. The size correction (after Kumagai and Oba) uses a static permittivity of 32 to 65 by axis. Of three sites it is on the one that is lowest at a charge of −1, by 0.14 and 0.52 eV in PBEsol. Its other charges were started only there, and on another site its levels may differ. Of the seven sites that O has, only three were calculated.", "The study in r²SCAN has these doubts. The closed shell at a charge of +1 came out unstable beside a stable open one, from whose structure it wasn't started. So a lower form or spin of it may have been missed, and its energy and levels aren't settled. A hole traps itself beside it by 0.46 eV, and in the perfect crystal by 0.41 eV, so the defect hardly binds it, and the energy and levels at a charge of 0 aren't counted. The hybrid ran only on its structures, so a level beside a charge of +1 and 0 isn't settled here either.", "As the Fermi level rises through the gap, the defect's charge seems to go from +2 to −1. (+2/−1) isn't settled, and came out 0.60 eV above the valence-band top and 2.71 eV below the conduction-band bottom. It takes more than one electron at once (negative U), and there the charge +1 lies 0.41 eV higher and 0 lies 0.23 eV higher.", "Counting from the valence-band top, the study from r²SCAN's energies, in the same gap, has (+2/0) unsettled at 0.39 eV; (0/−1) at 0.46 eV. That study's energy at a charge of 0 isn't plain r²SCAN's, whose self-interaction tends to spread a carrier. The trapped hole's energy is taken from its orbital, as calculated in the same structure without that carrier. Not all of that study's levels are settled.", "At a charge of −1, it has 4 Ti at 1.93 to 2.21 Å, where O had 4 Ti at 1.98 to 2.30 Å. At a charge of +2, with one unpaired electron and 82% of the atoms' spin on one N and one O, it has 1 O at 1.37 Å and 1 Ti at 2.03 Å, where O had 4 Ti at 1.98 to 2.30 Å (of which 3 Ti are now 2.31 to 2.57 Å away), and lies 0.4 Å off the site, and one O atom has moved 1.0 Å towards the defect's site.", "With self-interaction taken out, the study in r²SCAN traps a hole 0.46 eV from the valence-band top, at a charge of 0. Methods can differ by half an eV or more on such a carrier, even on one structure."]}, "run_times": {"this_property": ["Our DFT code, r²SCAN single point (22 atoms, 36 k-points): 9 s on 4 vCPUs (AMD EPYC).", "Our DFT code, HSE06 single point with band energies (22 atoms, 36 k-points, bands at 5 k-points): 2.2 min on 16 vCPUs (AMD EPYC).", "Our DFT code, r²SCAN single point with band energies (22 atoms, 80 k-points, bands at 4 k-points): 13 s on 4 vCPUs (AMD EPYC).", "Our DFT code, r²SCAN DFPT Γ-point phonons, permittivity and Born charges with their ground state (22 atoms, 60 k-points, further k-points of its own for the field's response): 64 s on 16 vCPUs (AMD EPYC).", "pydefect, finite-size charge corrections, 26 runs: 2 to 4 s each on 4 vCPUs, summing to 67 s.", "Its runs, timed or not, include those on the perfect crystal, and the semilocal search for the defect's structures."]}}